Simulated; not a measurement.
{"formula": "CaMg3Ta2N6", "space_group": "C2/m", "property": "spin–orbit splittings at the band edges", "method": {"name": "r²SCAN with spin–orbit coupling", "program": "dft", "known_error": "In our tests on 11 semiconductors with no atom heavier than tellurium, r²SCAN's split-off energies were typically 5% under the measured ones (in Carrier and Wei, arXiv:cond-mat/0403409), while its gaps are usually too narrow, and its spin splittings have had only one test against measurement (Sakano et al., arXiv:1205.3005)."}, "notes": ["The bands, and so the gap, were made self-consistent with spin–orbit coupling, with no atom moved.", "The crystal has an inversion, which with time reversal keeps every level twofold, so no band's spins are split.", "Coordinates of k are in the reciprocal axes of the conventional cell.", "The remaining notes are on the crystal's structure and ground state.", "The gap in r²SCAN is typically 20 to 30% too narrow, by our tests."], "structure": {"cell": {"a": 14.153, "b": 3.116, "c": 6.251, "beta": 101.04}, "sites": [["Ca", "2a", 0, 0, 0], ["Mg", "2c", 0, 0, 0.5], ["Mg", "4i", 0.3265, 0, 0.1623], ["Ta", "4i", 0.342, 0, 0.663], ["N", "4i", 0.1722, 0, 0.1103], ["N", "4i", 0.1721, 0, 0.5753], ["N", "4i", 0.4805, 0, 0.7207]], "relaxed_in": "r²SCAN", "starting_structure": "a calculated one from the Alexandria database"}, "values": {"r²SCAN_gap_without_the_coupling_eV": 1.17, "r²SCAN_gap_with_the_coupling_eV": 1.17, "valence_top_at": "Γ", "conduction_bottom_at": "zone-boundary point k = (1, 0, 0)", "valence_spin_splitting_meV": 0, "valence_spin_splitting_coefficient_α_eV_Å": 0, "conduction_spin_splitting_meV": 0, "conduction_spin_splitting_coefficient_α_eV_Å": 0}, "ground_state": {"method": "r²SCAN", "program": "dft", "energy_above_hull_meV_per_atom": 81, "magnetic_order": "none"}, "notes_on_the_results": {"notes": ["Without the coupling, neither edge is a threefold level that lies clear of the other bands, so no split-off energy is given."]}, "run_times": {"this_property": ["r²SCAN+SOC single point with band energies (12 atoms, 80 k-points, with a search for the band edges over many further k-points): 16 s on 16 vCPUs (AMD EPYC)."]}}